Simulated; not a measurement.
{"formula": "W8Mn", "space_group": "I4/mmm", "property": "relaxed structure and formation energy", "method": {"name": "r²SCAN", "program": "dft", "known_error": "On magnetic metals in our tests, it missed measured formation enthalpies by 0.08 eV per atom and volumes by 2% on average. Its competing phases and elements may have used any of our builds. Put on one zero, their energies agreed within 0.13 meV per atom in nine of ten, but about one magnetic run in fifty ended in another state."}, "notes": ["A learned potential took the relaxation's first steps, and DFT finished it. No distortion of lower symmetry was looked for, except any that an order of spins or orbitals brings, so the crystal may be unstable against one.", "The values with spin–orbit coupling rest on a further run, with no atom moved and the spins started along c. All the others leave it out.", "The hull is built from a list of measured and predicted phases of these elements, in the same method. Most of those were relaxed by a learned potential and then loosely by DFT, which in a few left the potential's cell as it was.", "In our tests the cohesive energies of 22 transition metals missed by 0.4 eV per atom on average, and a compound carries its elements' errors in proportion.", "The states at the Fermi level are averaged over about 0.1 eV.", "A label such as W1 counts that element's sites, in the structure's order.", "The formation energy is relative to bcc W and antiferromagnetic δ-Mn (lower in r²SCAN than its usual form).", "Our list of phases has no other structure of this formula, so none was compared.", "r²SCAN can give a metal moments that are too large, or that the real one lacks, and can choose the wrong order."], "caution": "Some of these results are doubtful; see the notes after them.", "values": {"formation_energy_eV_per_atom": 0.084, "energy_above_hull_meV_per_atom": 84, "cohesive_energy_eV_per_atom": 7.36, "band_gap_eV": 0.0, "states_at_fermi_level_per_eV_per_atom": 0.51, "unenhanced_sommerfeld_coefficient_mJ_per_K2_per_mol_of_atoms": 1.19, "density_g_per_cm3": 18.04, "volume_Å3_per_atom": 15.61, "magnetic_order": "ferromagnetic", "kind_of_order_is_decided_in_this_method": false, "net_moment_μB_per_formula_unit": 2.29, "formation_energy_with_spin_orbit_eV_per_atom": 0.088, "band_gap_with_spin_orbit_eV": 0.0, "states_at_fermi_level_with_spin_orbit_per_eV_per_atom": 0.51, "dimensions_of_bonding": 3, "is_polar": false, "nearest_neighbours_Å": {"W–Mn": 2.71, "W–W": 2.71}, "neighbours": {"W1": "12 W (6 at 2.71 to 2.75 and 6 at 3.12 to 3.17 Å) and 2 Mn at 2.71 Å", "W2": "13 W (8 at 2.71 to 2.75 and 5 at 3.15 to 3.18 Å) and 1 Mn at 3.12 Å", "Mn": "12 W (8 at 2.71 and 4 at 3.12 Å) and 2 Mn at 3.17 Å"}, "lowest_mixture_of_other_formulas": [{"formula": "W", "share_of_atoms": 0.889}, {"formula": "Mn", "share_of_atoms": 0.111}], "energy_above_that_mixture_meV_per_atom": 84}, "structure": {"cell": {"a": 9.419, "c": 3.166}, "sites": [["W", "8h", 0.3344, 0.3344, 0], ["W", "8i", 0.331, 0, 0], ["Mn", "2a", 0, 0, 0]], "relaxed_in": "r²SCAN", "before_relaxation": {"source": "a calculated one from the Alexandria database", "space_group": "I4/mmm", "cell": {"a": 9.449, "c": 3.174}, "sites": [["W", "8h", 0.3359, 0.3359, 0], ["W", "8i", 0.3309, 0, 0], ["Mn", "2a", 0, 0, 0]]}}, "notes_on_the_results": {"notes": ["Another state ties with parallel spins, which are shown by convention.", "The magnetic order is undecided, since the lowest states are too close to rank with confidence."]}, "run_times": {"relaxation_and_ground_state": ["The learned potential PET-OMat, first guess at the structure, which DFT may not use (9 atoms): 9 s on 4 vCPUs (Intel Xeon).", "r²SCAN single point, 5 runs (9 atoms, spin-polarised): from 8 s (81 k-points) to 29 s (648 k-points) on 4 vCPUs (AMD EPYC), summing to 85 s.", "r²SCAN single point, 10 runs (spin-polarised): from 8 s (9 atoms, 768 k-points, light settings) to 77 s (36 atoms, 192 k-points, light settings) on 16 vCPUs (AMD EPYC), summing to 5.0 min.", "r²SCAN relaxation, 6 runs (spin-polarised): from 11 s (9 atoms, 375 k-points, 6 steps) to 95 s (36 atoms, 192 k-points, 5 steps) on 16 vCPUs (AMD EPYC), summing to 3.7 min.", "r²SCAN relaxation, 2 runs (36 atoms, spin-polarised): 14 min (72 k-points, 6 steps) and 30 min (180 k-points, 5 steps) on 32 vCPUs (AMD EPYC).", "r²SCAN single point, 2 runs (36 atoms, 180 k-points, spin-polarised): 8.2 to 11 min each on 32 vCPUs (AMD EPYC).", "r²SCAN single point with band energies (9 atoms, 768 k-points, bands at 159 k-points, spin-polarised): 19 s on 16 vCPUs (AMD EPYC).", "r²SCAN single point with density of states (9 atoms, 135 k-points, 1,080-point k-mesh for the density of states, spin-polarised): 11 s on 16 vCPUs (AMD EPYC).", "r²SCAN+SOC single point with density of states (9 atoms, 135 k-points, 1,080-point k-mesh for the density of states): 26 s on 16 vCPUs (AMD EPYC).", "Together these used 36 vCPU-hours."]}}